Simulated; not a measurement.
{"formula": "ZnGeP2", "space_group": "I-42d", "property": "relaxed structure and ground state", "method": {"name": "revPBE+D3", "program": "dft", "in_general": "The crystal is relaxed with density functional theory in a plane-wave PAW code, using revPBE+D3, with spin. That is revPBE, a GGA functional, with the D3(BJ) correction for dispersion forces. DFT starts from a learned potential's guess (PET-MAD or PET-OMat) where that lies near the starting structure, and from the starting structure too where the guess goes far. A few collinear magnetic orders are tried wherever a moment survives, and the relaxation keeps the starting symmetry unless such an order lowers it. All this is at 0 K, for perfectly ordered crystals, without zero-point energy, spin–orbit coupling or a Hubbard U."}, "values": {"volume_Å3_per_atom": 19.4, "density_g_per_cm3": 4.28, "formation_energy_eV_per_atom": -0.171, "band_gap_eV": 1.21, "least_direct_gap_eV": 1.39, "magnetic_order": "none"}, "structure": {"cell": {"a": 5.401, "c": 10.64}, "sites": [["Zn", "4a", 0, 0, 0], ["Ge", "4b", 0, 0, 0.5], ["P", "8d", 0.2524, 0.25, 0.125]], "relaxed_in": "revPBE+D3", "starting_structure": "a measured one from the Crystallography Open Database", "before_relaxation": {"space_group": "I-42d", "cell": {"a": 5.46, "c": 10.76}, "sites": [["Zn", "4a", 0, 0, 0], ["Ge", "4b", 0, 0, 0.5], ["P", "8d", 0.264, 0.25, 0.125]]}}, "measured": ["Measured at an unlisted temperature: a = 5.460 Å and c = 10.760 Å (Pfister, Acta Crystallographica 11, 221, 1958; COD 2310649). The relaxed volume is 3.2% smaller. In the measured cell, the relaxed fractional coordinates put every atom within 0.07 Å of its measured place."], "notes_on_the_results": {"notes": ["Relaxed ZnGeP₂: space group I-42d, 8 atoms in the primitive cell, 19.40 Å³ per atom, 4.28 g/cm³", "Neighbours: Zn has 4 P at 2.33 Å [ZnP₄ tetrahedron]. Ge has 4 P at 2.32 Å [GeP₄ tetrahedron]. P has 2 Ge at 2.32 Å and 2 Zn at 2.33 Å. The shortest Zn–Zn distance is 3.79 Å, Zn–Ge 3.79 Å and Ge–Ge 3.79 Å.", "Formation energy: −0.171 eV per atom, from hcp Zn (space group P6_3/mmc), Ge (space group Fd-3m) and black P (space group Cmce; measured enthalpies start from red P or else from white P, which lies higher).", "Magnetism: no moments survive from a start with parallel spins.", "Band gap (revPBE+D3): 1.21 eV, indirect, from Γ to a point near k = (0.14, 0, 1). The least direct gap is 1.39 eV, at Γ. Here k is in the reciprocal axes of the conventional cell."]}, "run_times": {"this_calculation": ["revPBE+D3 single point, 2 runs (8 atoms): 14 s (245 k-points) and 19 s (75 k-points, spin-polarised) on 4 vCPUs (Intel Xeon).", "revPBE+D3 relaxation (8 atoms, 75 k-points, 5 steps): 11 s on 4 vCPUs (Intel Xeon).", "revPBE+D3 single point with band energies, 2 runs (8 atoms, 75 k-points): 12 s (bands at 21 k-points) and 31 s (bands at 62 k-points) on 4 vCPUs (Intel Xeon).", "s-dftd3, D3 dispersion energies at several volumes (8 atoms): 2 s on 4 vCPUs (AMD EPYC).", "Together these used 5.9 vCPU-minutes."]}}